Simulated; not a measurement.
{"formula": "CsKC2", "space_group": "Pnma", "property": "band gap under pressure", "method": {"name": "r²SCAN, from cells of slightly less and more volume with the shape and atoms relaxed, at 0 K", "program": "dft", "known_error": "In our tests of r²SCAN on nine mostly stiff crystals without moments, the gap's dE/d ln V was on average 1.0 eV from the measured one and its dE/dP 7 meV per GPa, though a soft crystal's error per GPa can be many times that."}, "notes": ["The remaining notes are on the crystal's structure and ground state.", "The gap in r²SCAN is typically 20 to 30% too narrow, by our tests."], "caution": "Some of these results are doubtful; see the notes after them.", "values": {"gap_slope_with_pressure_meV_per_GPa": null, "gap_slope_with_log_volume_eV": null, "least_direct_gap_slope_with_log_volume_eV": 0.36, "hydrostatic_bulk_modulus_GPa": 19.4}, "structure": {"cell": {"a": 8.251, "b": 5.966, "c": 8.858}, "sites": [["Cs", "4c", 0.0155, 0.25, 0.183], ["K", "4c", 0.1392, 0.25, 0.5948], ["C", "8d", 0.2203, 0.6445, 0.4027]], "relaxed_in": "r²SCAN", "starting_structure": "a calculated one from the Materials Project"}, "ground_state": {"method": "r²SCAN", "program": "dft", "energy_above_hull_meV_per_atom": 189, "band_gap_eV": 3.88, "magnetic_order": "none"}, "notes_on_the_results": {"notes": ["With 2% less and more volume (steps of 0.02 in ln V), and the shape and atoms relaxed, the pressure changes by +0.41 and −0.37 GPa, which is a bulk modulus of 19.4 GPa. Each 1% of volume changes a by 0.42%, b by 0.17% and c by 0.41%.", "The r²SCAN gap changes by −17 meV when squeezed and by +6 meV when stretched. Those make no single slope, as the top of the valence bands moves to another k-point when squeezed. The squeezed side alone gives a dE/d ln V of 0.86 eV and the stretched side 0.28, and neither counts as a result.", "The least direct gap changes by −8 meV when squeezed and by +6 meV when stretched, so its dE/d ln V is 0.36 eV and its dE/dP is −18.4 meV per GPa.", "A slope of under 1 eV in the volume is within the method's error, so even its sign is unsure."]}, "run_times": {"this_property": ["r²SCAN relaxation in a fixed cell, 6 runs (16 atoms, 90 k-points): from 6 s (2 steps) to 22 s (4 steps) on 16 vCPUs, summing to 98 s.", "r²SCAN single point with band energies, 3 runs (16 atoms, 24 k-points): from 8 s (bands at 49 k-points) to 10 s (bands at 50 k-points) on 16 vCPUs (Intel Xeon), summing to 27 s.", "Together these used 33 vCPU-minutes."]}}